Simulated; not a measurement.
{"formula": "BaAl2Te4", "space_group": "Cccm", "property": "Seebeck coefficient against doping and temperature", "of": {"carriers": "electrons"}, "method": {"name": "Boltzmann equation at a constant relaxation time, on r²SCAN's bands with spin–orbit coupling and without rVV10", "program": "The DFT code and BoltzTraP2 26.3.1", "known_error": "In our only tests with gaps over 1 eV in r²SCAN, on three oxides and TiCoSb, whose gaps reach 2.2 eV, it fell short of all 14 measured coefficients, typically by a third. Our checks add no k-points between the lines that a note describes, so a value can occasionally be off by several times what they show, above all where many bands cross near an edge, as in a supercell."}, "notes": ["Each mass is that of one parabolic band with as many electrons and the same conductivity or Seebeck coefficient.", "The values without an axis are for grains of all orientations side by side.", "While one sign of carrier conducts, the coefficient depends on how the relaxation time changes with energy, and not on its length. The second set of values has scattering in proportion to the density of states, which in doped crystals missed measurements by more, nearly always falling short, and sometimes had the wrong sign.", "The highest power factor is sought among the dopings of 10¹⁷ to 10²¹ per cm³ that give the coefficient the carriers' own sign, and leave the Fermi level within 0.5 eV of the gap.", "Doping only moves the Fermi level in the static crystal's bands, which is crude at 10²¹ per cm³. Phonon drag and polarons are left out, and whether the crystal can be so doped or so heated isn't calculated.", "The remaining notes are on the crystal's structure and ground state.", "The gap in r²SCAN+rVV10 is typically 20 to 30% too narrow, by our tests.", "With spin–orbit coupling a gap in r²SCAN+rVV10 is usually too narrow, so it needn't be nearer the real one than the gap without."], "caution": "Some of these results are doubtful; see the notes after them.", "values": {"net_doping_per_cm3": [1e+18, 1e+19, 1e+20, 1e+21], "seebeck_coefficient_microvolt_per_K": {"300 K": [-351, -167, -48, null], "600 K": [-442, -249, -91, null], "900 K": [-498, -303, -131, null]}, "seebeck_coefficient_with_scattering_by_density_of_states_microvolt_per_K": {"300 K": [-305, -126, -25, null], "600 K": [-391, -200, -51, null], "900 K": [-441, -247, -76, null]}, "seebeck_coefficient_by_axis_microvolt_per_K": {"a": {"300 K": [-352, -168, -48, null], "600 K": [-443, -250, -92, null], "900 K": [-499, -303, -132, null]}, "b": {"300 K": [-351, -166, -47, null], "600 K": [-442, -248, -91, null], "900 K": [-497, -302, -130, null]}, "c": {"300 K": [-350, -166, -48, null], "600 K": [-442, -249, -91, null], "900 K": [-498, -303, -131, null]}}, "conductivity_over_relaxation_time_1e18_per_ohm_m_s": {"300 K": [0.083, 0.81, 7.3, null], "600 K": [0.079, 0.78, 7.1, null], "900 K": [0.074, 0.73, 6.7, null]}, "conductivity_over_relaxation_time_by_axis_1e18_per_ohm_m_s": {"a": {"300 K": [0.089, 0.88, 7.8, null], "600 K": [0.085, 0.84, 7.7, null], "900 K": [0.08, 0.79, 7.2, null]}, "b": {"300 K": [0.077, 0.76, 6.7, null], "600 K": [0.073, 0.72, 6.5, null], "900 K": [0.069, 0.68, 6.1, null]}, "c": {"300 K": [0.082, 0.8, 7.3, null], "600 K": [0.078, 0.77, 7.0, null], "900 K": [0.073, 0.72, 6.6, null]}}, "undoped_seebeck_coefficient_microvolt_per_K": {"900 K": -486}, "undoped_seebeck_coefficient_with_scattering_by_density_of_states_microvolt_per_K": {"900 K": -955}, "undoped_seebeck_coefficient_by_axis_microvolt_per_K": {"a": {"900 K": -415}, "b": {"900 K": -488}, "c": {"900 K": -569}}, "undoped_conductivity_over_relaxation_time_1e18_per_ohm_m_s": {"900 K": 0.0001}, "undoped_conductivity_over_relaxation_time_by_axis_1e18_per_ohm_m_s": {"a": {"900 K": 0.00012}, "b": {"900 K": 9.6e-05}, "c": {"900 K": 9.7e-05}}, "undoped_carriers_of_each_sign_per_cm3": {"900 K": 1000000000000000.0}, "fermi_level_above_the_conduction_band_bottom_eV": {"300 K": [-0.04, 0.04, 0.22, null], "600 K": [-0.14, -0.01, 0.21, null], "900 K": [-0.26, -0.07, 0.18, null]}, "conductivity_mass_in_electron_masses": {"300 K": [0.34, 0.35, 0.39, null], "600 K": [0.36, 0.36, 0.4, null], "900 K": [0.38, 0.39, 0.42, null]}, "seebeck_mass_in_electron_masses": {"300 K": [0.33, 0.33, 0.35, null], "600 K": [0.34, 0.34, 0.35, null], "900 K": [0.35, 0.35, 0.36, null]}, "highest_power_factor_over_relaxation_time_1e10_W_per_m_K2_s": {"300 K": 2.3, "600 K": 6.4, "900 K": 11}, "doping_at_that_power_factor_per_cm3": {"300 K": 2e+19, "600 K": 5e+19, "900 K": 9e+19}, "seebeck_coefficient_at_that_power_factor_microvolt_per_K": {"300 K": -135, "600 K": -136, "900 K": -136}, "gap_of_these_bands_eV": 1.75}, "structure": {"cell": {"a": 6.72, "b": 12.098, "c": 12.134}, "sites": [["Ba", "4a", 0, 0, 0.25], ["Al", "8l", 0.0006, 0.255, 0], ["Te", "8k", 0.25, 0.25, 0.1672], ["Te", "8l", 0.2432, 0.9173, 0]], "relaxed_in": "r²SCAN+rVV10", "starting_structure": "a calculated one from the Alexandria database"}, "ground_state": {"method": "r²SCAN+rVV10", "program": "dft", "energy_above_hull_meV_per_atom": 0, "magnetic_order": "none"}, "notes_on_the_results": {"notes": ["The bands have a gap of 1.75 eV, against a gap of 2.00 eV without spin–orbit coupling.", "The sums count the calculated bands' states within 1.2 eV of the band edges, with BoltzTraP2's limit on the Fermi function's argument (fd._FD_XMAX) set to 60. For the second set, our script finds the mean squared velocity at each energy in bins of 0.005 meV, on up to eight randomly shifted k-meshes.", "BoltzTraP2 interpolated the bands from 343 k-points that symmetry leaves distinct, and misses further points near the edges by about 1 meV. The crystal's lattice planes lie up to 12.1 Å apart, so each k-point near a band edge was put on a line of 12 across the zone, at right angles to those planes. As a check, the sums were repeated with lines of half as many, and with a Fourier series that is smoother from one line to the next, each time with other random shifts. That changes the given tables of Seebeck coefficients and conductivities by 3% or less, with a coefficient's size taken as at least 86 μV/K and at most 500.", "The undoped values hang on the gap, and the coefficient above all on the assumption that electrons and holes have the same relaxation time. At 900 K they hold only for a perfect crystal, since a real one's defects can outnumber so few carriers. At 300 and 600 K so few carriers cross the gap that they aren't given.", "A null Seebeck coefficient at one doping is where the Fermi level would lie over 0.5 eV beyond the gap, which wasn't calculated."]}, "run_times": {"this_property": ["r²SCAN single point, 2 runs (14 atoms): 11 s (24 k-points) and 20 s (108 k-points) on 4 vCPUs (AMD EPYC).", "r²SCAN single point with band energies (14 atoms, 24 k-points, bands at 42 k-points): 10 s on 16 vCPUs (AMD EPYC).", "r²SCAN single point with band energies (14 atoms, 24 k-points, bands at 13 k-points): 15 s on 4 vCPUs (AMD EPYC).", "r²SCAN+SOC single point with band energies, 3 runs (14 atoms, 24 k-points): from 45 s (bands at 26 k-points) to 1.8 min (bands at 102 k-points) on 16 vCPUs (Intel Xeon), summing to 3.8 min.", "r²SCAN+SOC single point with band energies (14 atoms, 24 k-points, bands at 193 k-points): 5.2 min on 16 vCPUs (Intel Xeon).", "BoltzTraP2, band interpolation and Boltzmann transport, 3 runs (14 atoms, 11 bands): from 7 s (265 irreducible k-points) to 12 s (343 irreducible k-points) on 4 vCPUs (AMD EPYC), summing to 30 s.", "Together these used 2.5 vCPU-hours."]}}